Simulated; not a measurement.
{"formula": "Mn3FeS6", "space_group": "R-3", "property": "magnetic ground state among collinear orders", "method": {"name": "r²SCAN", "program": "dft", "known_error": "On metals of V to Ni other than oxides and halides in our tests, it told rightly whether a magnet has a net moment or is an antiferromagnet in 82 of 96, made strong magnets' net moments 14% too large on average, and gave moments to 13 of 22 that have no magnetic order. Its competing phases and elements may have used one too. Put on one zero, their energies agreed within 0.13 meV per atom in nine of ten, but about one magnetic run in fifty ended in another state."}, "notes": ["The moments are spins alone, and a site's is that within a sphere whose radius is about 0.4 of its atom's shortest bond.", "A label such as Mn1 counts that element's sites, in the structure's order.", "The polarisation is averaged over about 0.1 eV.", "Without a U, r²SCAN can turn an insulating sulfide or selenide with moments into a metal, as r²SCAN did GaV₄S₈ in our tests, though most such metals had no gap in HSE06 either.", "r²SCAN can give a metal moments that are too large, or that the real one lacks, and can choose the wrong order."], "caution": "Some of these results are doubtful; see the notes after them.", "values": {"magnetic_order": "ferrimagnetic", "kind_of_order_is_decided_in_this_method": true, "net_moment_μB_per_formula_unit": 7.0, "magnetisation_T": 0.46, "site_moments_μB": {"Mn1": 3.88, "Mn2": 3.42, "Fe": -3.42, "S": -0.13}, "spin_polarisation_at_fermi_level_percent": 100, "whole_band_gap_of_the_insulating_spin_eV": 1.22, "list_of_orders": [{"order": "the ground state's order (spins opposed in all of the Fe–Mn2 pairs at 2.96 Å, none of the Mn1–Mn2 pairs at 3.48 Å, all of the Fe–Mn2 pairs at 4.39 Å and all of the Fe–Mn1 pairs at 4.47 Å)", "energy_meV_per_magnetic_atom": -172}, {"order": "spins opposed in half of the Fe–Mn2 pairs at 2.96 Å, half of the Mn1–Mn2 pairs at 3.48 Å, half of the Fe–Mn2 pairs at 4.39 Å and all of the Fe–Mn1 pairs at 4.47 Å", "energy_meV_per_magnetic_atom": -89}, {"order": "spins opposed in all of the Fe–Mn2 pairs at 2.96 Å, all of the Mn1–Mn2 pairs at 3.48 Å, all of the Fe–Mn2 pairs at 4.39 Å and none of the Fe–Mn1 pairs at 4.47 Å", "energy_meV_per_magnetic_atom": -73}, {"order": "parallel spins", "energy_meV_per_magnetic_atom": 0}]}, "structure": {"cell": {"a": 6.015, "c": 16.932}, "sites": [["Mn", "3a", 0, 0, 0], ["Mn", "6c", 0, 0, 0.3254], ["Fe", "3b", 0, 0, 0.5], ["S", "18f", 0.0143, 0.3461, 0.2535]], "relaxed_in": "r²SCAN", "starting_structure": "a calculated one from the Open Quantum Materials Database"}, "ground_state": {"method": "r²SCAN", "program": "dft", "energy_above_hull_meV_per_atom": 53}, "notes_on_the_results": {"notes": ["By their coarse meshes of k-points, the list's energies can be several meV off.", "Spins are opposed in all of the Fe–Mn2 pairs at 2.96 Å and in none of the Mn1–Mn2 pairs at 3.48 Å.", "This is the lowest state found from 24 collinear starts. The list's distances and energies, per Mn or Fe atom, are from rougher runs with fewer k-points, on one structure close to the final one. With the two compared states relaxed and with the full k-points, this state lies 157 meV per Mn or Fe atom below parallel spins. The list leaves out further states, from −38 up.", "It is a half-metal, with its gap in the minority spin."]}}